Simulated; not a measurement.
{"formula": "SrTiO3", "space_group": "Pm-3m", "property": "point defect", "of": {"defect": "interstitial Ti"}, "method": {"name": "DD-RSH-CAM supercell at one k-point, with the atoms relaxed from where r²SCAN left them after a search in PBEsol, and corrected for its size", "program": "VASP 6.6.1, with our DFT code for the band gap and the permittivities, and pydefect 0.10.1 for the correction", "known_error": "This sort of defect wasn't checked systematically, but donors' levels deeper than 0.1 eV were 0.4 eV from measured ones on average, and anion vacancies' 0.2 eV; those tests had no relaxation in the hybrid."}, "notes": ["Where Ti has a partly filled d or f shell, its levels are less sure, since its starting structures and spins are r²SCAN's, and a hybrid too can misplace such a shell.", "Each charge's spin was chosen in PBEsol, at a k-point that splits degenerate levels, so a higher one may be the true one. Only its likeliest places were calculated, so a lower one may have been missed. Only the nearest neighbours are listed, so longer bonds may be left out.", "The remaining notes are on the crystal's structure and ground state.", "The gap in r²SCAN is typically 20 to 30% too narrow, by our tests."], "caution": "Some of these results are doubtful; see the notes after them.", "values": {"host_band_gap_eV": 4.26, "stable_charges": null, "transition_levels": [{"charges": "+4/+3", "above_valence_band_eV": 2.83, "below_conduction_band_eV": 1.43}, {"charges": "+3/+2", "above_valence_band_eV": null, "below_conduction_band_eV": null}, {"charges": "+2/+1", "above_valence_band_eV": null, "below_conduction_band_eV": null}, {"charges": "+1/0", "above_valence_band_eV": null, "below_conduction_band_eV": null}], "capture_of_a_carrier": {"charge_before": 3, "captures": "hole", "zero_phonon_line_eV": 2.83, "relaxation_energy_eV": 2.06, "mean_phonon_energy_meV": 41, "huang_rhys_factor": 50.5, "classical_barrier_to_nonradiative_capture_eV": 0.07, "emission_peak_if_radiative_eV": null, "emission_width_at_300_K_eV": null}}, "structure": {"cell": {"a": 3.907}, "sites": [["Sr", "1a", 0, 0, 0], ["Ti", "1b", 0.5, 0.5, 0.5], ["O", "3c", 0, 0.5, 0.5]], "relaxed_in": "r²SCAN", "starting_structure": "a measured one from the Crystallography Open Database"}, "ground_state": {"method": "r²SCAN", "program": "our DFT code", "energy_above_hull_meV_per_atom": 0, "magnetic_order": "none"}, "notes_on_the_results": {"notes": ["The perfect crystal gains by a distortion that a defect or a carrier set off in the larger supercell, so it is probably unstable at 0 K, and these numbers are for the undistorted form.", "Charges from +4 to +2 were calculated, in a supercell of 60 atoms whose images lie 9.6 Å apart. There, at one mean-value k-point, away from Γ, VASP relaxed six defect structures with PBEsol, and then, with r²SCAN, the best at each charge that the defect held. A relaxation stops, often at its first step in the second functional, once it is predicted to gain under 4 meV more in the first or 8 meV in the second, and that gain is counted. One that runs out of steps may have up to 50 meV left. The size correction (after Kumagai and Oba) uses a static permittivity taken as over 200. In our DFT code's perturbation theory with r²SCAN a polar vibration is imaginary, at 87i cm⁻¹, so the crystal has no static permittivity of its own, and that vibration is taken as real and very soft.", "VASP then relaxed the perfect cell and four of the defect's structures in DD-RSH-CAM, on the same lattice. The perfect cell's atoms hardly moved. The valence-band top is the perfect cell's highest level, moved by r²SCAN's step from its k-point to the true top, and the gap of 4.3 eV is DD-RSH-CAM's by our DFT code. DD-RSH-CAM's share of exact exchange falls from 100% at short range to 18% at long range, which is the inverse of the crystal's electronic permittivity, and is half way between at 0.3 Å. Where a band edge is made of d levels whose shell isn't full, DD-RSH-CAM's gap can be far too wide: by 1 to 3 eV in the monoxides from MnO to NiO (Liu et al., 2020, J. Phys.: Condens. Matter 32, 015502). In our tests it is 0.7 eV too wide in TiO₂, whose shell is empty, and in LiCoO₂, whose cobalt has no moment, it is 6.5 eV where HSE06 gives 4.2.", "A carrier that is widely spread in r²SCAN isn't shown to be localised in the hybrid. In so small a cell its exchange with itself and the size correction then make its level too deep, so that isn't settled.", "With r²SCAN, VASP also ran the states that are stable or nearly so in a larger supercell, of 130 atoms whose images lie 12.4 Å apart, but at a charge of +3, a distortion arises there by which the perfect crystal itself gains 0.06 eV. So they all keep the first cell's energies, of which that state's is less sure than usual.", "As the Fermi level rises through the gap, the defect's charge seems to go from +4 to +3, then +2, then +1, then 0. (+4/+3) lies 2.83 eV above the valence-band top and 1.43 eV below the conduction-band bottom. (+3/+2) isn't settled, and came out 4.12 eV above the valence-band top and 0.15 eV below the conduction-band bottom. (+2/+1) isn't settled: at a charge of +1, its electron might trap itself in so polar a crystal, and no distortion that would trap it was calculated. (+1/0) isn't settled: at a charge of +1, its electron might trap itself in so polar a crystal, and no distortion that would trap it was calculated. It isn't known whether the defect can turn negative.", "Counting from the valence-band top, the study from r²SCAN's energies, in HSE06's gap of 3.3 eV, has (+4/+3) at 2.60 eV; (+3/+2) not settled; (+2/+1) not settled; (+1/0) not settled. That puts (+4/+3) 0.74 eV below HSE06's conduction-band bottom. That study's energy at a charge of +3 isn't plain r²SCAN's, whose self-interaction tends to spread a carrier. The trapped electron's energy is taken from its orbital, as calculated in the same structure without that carrier. Not all of that study's levels are settled.", "At a charge of +4, it has 5 O at 1.79 to 2.01 Å, and one O atom has moved 0.9 Å towards it. At a charge of +3, with one unpaired electron and 79% of the atoms' spin on one Ti, it has 4 O at 1.89 Å. At a charge of +2, it has 4 O at 1.93 Å, and 2 Sr atoms have moved 0.7 Å away from it.", "The defect's own relaxation in DD-RSH-CAM gained 0.11 eV at +4, 0.04 eV at +3 and 0.05 eV at +2. With self-interaction taken out, the study in r²SCAN traps an electron 0.74 eV from the conduction-band bottom, at a charge of +3. Methods can differ by half an eV or more on such a carrier, even on one structure.", "At a charge of +3 the defect can capture a hole from the valence-band top, which frees 2.83 eV. The atoms then move, by 8.6 amu^½ Å in mass-weighted distance, and give 2.06 eV to phonons, so the emission peaks at 0.77 eV. Of that relaxation, 0.36 eV is the correction for the cell's size, mostly for the ions' polarisation beyond it. The motion and its forces are only those within the cell. By the forces that set off that motion, the phonons' mean energy is 41 meV, and so the Huang–Rhys factor is 50. That makes the band 0.68 eV wide at half its height in the cold, and 0.84 eV at 300 K. The two states' parabolas cross 0.07 eV up, which is the classical barrier to capture without light. Any error in DD-RSH-CAM's gap passes into these energies. Stiff modes rule the phonons' mean energy, so the Huang–Rhys factor is a lower bound. By these energies so much of what the capture frees goes to phonons that it would hardly give light, so its peak and width are only for information. This hybrid's light wasn't checked against measurement."]}, "run_times": {"this_property": ["Our DFT code, r²SCAN DFPT permittivity and Born charges with their ground state (5 atoms, 256 k-points, 256-point k-mesh for the density and further k-points of its own for the field's response): 14 s on 4 vCPUs (Intel Xeon Platinum 8259CL).", "Our DFT code, RPA@r²SCAN dielectric matrix at one q-point with its ground state (5 atoms, 2×2×2 k-mesh, 535 empty bands, 150 eV screening cutoff): 4 s on 4 vCPUs (AMD EPYC).", "Our DFT code, DD-RSH-CAM single point (5 atoms, 128 k-points): 7 s on 16 vCPUs (AMD EPYC).", "Our DFT code, r²SCAN single point (5 atoms, 128 k-points): 6 s on 4 vCPUs (Intel Xeon Platinum 8259CL).", "Our DFT code, HSE06 single point (5 atoms, 128 k-points): 5 s on 16 vCPUs (AMD EPYC).", "Our DFT code, r²SCAN single point with band energies (5 atoms, 500 k-points, bands at 4 k-points): 4 s on 4 vCPUs (AMD EPYC).", "Our DFT code, r²SCAN DFPT Γ-point phonons, permittivity and Born charges with their ground state (5 atoms, 256 k-points, 256-point k-mesh for the density and further k-points of its own for the field's response): 16 s on 4 vCPUs (Intel Xeon 6975P-C).", "pydefect, finite-size charge corrections, 24 runs: 2 to 3 s each on 4 vCPUs, summing to 53 s.", "Its runs, timed or not, include those on the perfect crystal, and the semilocal search for the defect's structures."]}}